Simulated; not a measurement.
{"formula": "NaUNpS4", "space_group": "Imma", "property": "Bader charges", "method": {"name": "r²SCAN+rVV10, with Bader's analysis of the density", "program": "our DFT code", "known_error": "In our tests on over 100 crystals, our DFT code's and VASP's mean charges of an element differed by 0.01 e in the median, and by about 0.3 e at most, in perchlorates, where our DFT code's match a calculation with all the electrons."}, "notes": ["A Bader charge is not an oxidation state: in a salt it's usually smaller, and in an alloy it also counts how the atoms share the space.", "Our own script averages the atoms' charges, and gives any maximum of the density on a bond between two like atoms of a non-metal or metalloid to those atoms.", "The values leave out spin–orbit coupling.", "The remaining notes are on the crystal's structure and ground state.", "A partly filled 5f shell has several states in r²SCAN, and a calculation can end in one that is up to 0.1 eV per atom above the lowest, with another gap and another ranking of the magnetic orders.", "The ground state's moments on uranium and neptunium are the spins alone, without the orbital moments that spin–orbit coupling brings. The real moments on uranium and neptunium, and their order, may be quite different, or they may vanish.", "r²SCAN puts the filled 5f levels of uranium and neptunium too high and the empty ones too low, so the real gap may be much wider than r²SCAN's.", "The ground state's two gaps alone don't show whether spin–orbit coupling has inverted the bands.", "r²SCAN+rVV10 can choose the wrong magnetic order, or give one to a crystal that really has none."], "caution": "The crystal's structure or ground state is in some doubt; see the notes after the results.", "structure": {"cell": {"a": 8.217, "b": 8.221, "c": 11.545}, "sites": [["Na", "4e", 0, 0.25, 0.6224], ["U", "4c", 0.25, 0.25, 0.25], ["Np", "4a", 0, 0, 0], ["S", "8h", 0, 0.0293, 0.2415], ["S", "8i", 0.2288, 0.25, 0.0164]], "relaxed_in": "r²SCAN+rVV10", "starting_structure": "a calculated one from the Alexandria database"}, "values": {"mean_charges_e": {"Na": 0.87, "U": 2.12, "Np": 1.92, "S": -1.23}, "mean_basin_volumes_Å3": {"Na": 10.7, "U": 20.1, "Np": 20.9, "S": 35.1}}, "ground_state": {"method": "r²SCAN+rVV10", "program": "our DFT code", "energy_above_hull_meV_per_atom": 93, "magnetic_order": "antiferromagnetic"}, "notes_on_the_results": {"notes": ["The remaining notes are on the crystal's structure and ground state.", "In its magnetic order, a distortion strains the crystal by up to 0.2%, which is averaged out in the structure that is given."]}, "run_times": {"this_property": ["Our DFT code, r²SCAN+rVV10 single point with Bader charges (28 atoms, 72 k-points, spin-polarised): 15 min on 16 vCPUs (AMD EPYC)."]}}